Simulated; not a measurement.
{"formula": "CrB2", "space_group": "P6/mmm", "property": "the elastic constants, and the bulk, shear and Young's moduli, in a hybrid", "method": {"name": "small strains in a hybrid, starting from the crystal as relaxed in r²SCANh", "program": "dft", "run_in": "r²SCANh", "by_quantity": ["bulk modulus: r²SCANh, Hill's mean"], "in_general": "The crystal is strained slightly along each independent direction, in the hybrid that relaxed it and its own magnetic order. Each cell's atoms are relaxed on a coarse k-mesh, and r²SCAN's change of stress on a fine one corrects for that, except in a magnetic or correlated insulator, or where a strain nearly closes r²SCAN's gap. The moduli are Hill's means at 0 K. The DFT code relaxes the crystal and each strained cell's atoms, and gives the stresses. Our own scripts combine them and fit the constants."}, "caution": "Some of these results are doubtful; see the notes after them.", "values": {"bulk_modulus_in_GPa": 218, "shear_modulus_in_GPa": 198, "Young's_modulus_in_GPa": 456}, "structure": {"cell": {"a": 2.973, "c": 3.107}, "sites": [["Cr", "1a", 0, 0, 0], ["B", "2d", "1/3", "2/3", 0.5]], "relaxed_in": "r²SCANh", "starting_structure": "a measured one from the Crystallography Open Database"}, "notes_on_the_results": {"notes": ["The DFT code strained the relaxed crystal in r²SCANh. Its largest moment is 2.29 μB. Its stresses are corrected for a coarse k-mesh by runs of r²SCAN. r²SCAN has next to no gap there, so that correction is rough. With unscreened exchange a metal's shear constants may be further off. HSE06 is poor for d metals. In a magnetic alloy or element, r²SCANh has several states of the d orbitals, and one of lower symmetry may lie below this one. In our tests in HSE06 one did in four of eight such metals, by 0.04 to 0.21 eV per atom.", "Elastic constants in GPa (atoms relaxed under strains of about 2%, x along a and y in the plane of a and b, averaged over magnetic domains): C₁₁ = 625, C₁₂ = 87.6, C₁₃ = 51.8, C₃₃ = 387, C₄₄ = 142.", "A polycrystal, by Hill's mean: bulk modulus 218 GPa, shear modulus 198 GPa, Young's modulus 456 GPa, Poisson's ratio 0.15.", "With 450 k-points on the coarse mesh in place of 324, the bulk and shear moduli are 213 and 198 GPa, and single strains' stiffnesses move by up to 3%.", "Held at the hybrid's lattice and not its own, and with its atoms relaxed, r²SCAN gives a bulk modulus of 214 GPa and a shear modulus of 190 GPa."], "on_the_method": {"caveats": ["The DFT code strained the relaxed crystal in r²SCANh. Its largest moment is 2.29 μB. Its stresses are corrected for a coarse k-mesh by runs of r²SCAN.", "With 450 k-points on the coarse mesh in place of 324, the bulk and shear moduli are 213 and 198 GPa, and single strains' stiffnesses move by up to 3%.", "r²SCAN has next to no gap there, so that correction is rough. With unscreened exchange a metal's shear constants may be further off. HSE06 is poor for d metals. In a magnetic alloy or element, r²SCANh has several states of the d orbitals, and one of lower symmetry may lie below this one. In our tests in HSE06 one did in four of eight such metals, by 0.04 to 0.21 eV per atom."]}}, "run_times": {"this_calculation": ["r²SCAN relaxation in a fixed cell for the elastic constants, 7 runs (6 atoms, 6,578 k-points, spin-polarised): from 51 s to 1.7 min (both of those: 3 steps) on 16 vCPUs, summing to 8.7 min.", "r²SCANh relaxation in a fixed cell for the elastic constants, 7 runs (6 atoms, 324 k-points, spin-polarised, 4 steps): 2.4 to 5.1 min each on 16 vCPUs, summing to 25 min.", "r²SCAN single point for the elastic constants, 13 runs (6 atoms, spin-polarised): from 4 s (324 k-points) to 9 s (450 k-points) on 4 vCPUs (AMD EPYC), summing to 74 s.", "r²SCAN single point for the elastic constants, 7 runs (6 atoms, 6,578 k-points, spin-polarised): 11 to 48 s each on 16 vCPUs, summing to 3.3 min.", "r²SCANh single point for the elastic constants, 6 runs (6 atoms, 450 k-points, spin-polarised): 66 s to 1.9 min each on 16 vCPUs, summing to 8.7 min.", "Together these used 12 vCPU-hours."]}}